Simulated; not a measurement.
{"formula": "AuGa2", "space_group": "Fm-3m", "property": "the elastic constants, and the bulk, shear and Young's moduli", "method": {"name": "small strains, starting from the crystal as relaxed in PBE", "program": "our DFT code", "run_in": "PBE", "as_run": ["Our DFT code strained the relaxed crystal, in PBE."], "in_general": "The cell is strained slightly along each independent direction, its atoms are relaxed, and the elastic constants are read from the stresses, in the ground state's own method and magnetic order. The moduli are Hill's means for a dense polycrystal at 0 K. They say how a perfect crystal gives at first, and nothing of when it yields or breaks. Our DFT code, VASP or ABINIT gives the forces and stresses, and our own scripts fit the constants to them. Outside our DFT code they also relax the atoms, and they correct VASP's stress for its cutoff."}, "notes": ["Our DFT code strained the relaxed crystal, in PBE."], "structure": {"cell": {"a": 6.21}, "sites": [["Au", "4a", 0, 0, 0], ["Ga", "8c", 0.25, 0.25, 0.25]], "relaxed_in": "PBE", "starting_structure": "a measured one from the Crystallography Open Database"}, "values": {"bulk_modulus_in_GPa": 68, "shear_modulus_in_GPa": 17, "Young's_modulus_in_GPa": 47}, "notes_on_the_results": {"notes": ["Elastic constants in GPa (atoms relaxed under strains of about 2%): C₁₁ = 82.8, C₁₂ = 61.1, C₄₄ = 23.3.", "A polycrystal, by Hill's mean: bulk modulus 68.3 GPa, shear modulus 17.1 GPa, Young's modulus 47.4 GPa, Poisson's ratio 0.38."]}, "run_times": {"this_calculation": ["Our DFT code, PBE relaxation in a fixed cell for the elastic constants, 2 runs (3 atoms, 17×17×17 k-mesh, 3 steps): 11 to 17 s each on 16 vCPUs (AMD EPYC)."]}}